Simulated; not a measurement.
{"formula": "Sc2CoRh", "space_group": "P4/mmm", "property": "optical response and colour of a metal", "method": {"name": "r²SCAN", "program": "dft", "known_error": "In our tests on 21 metals, its reflectance near 633 nm missed the measured one by 4 percentage points in the median, but by 19 to 28 in copper, TiN and AuAl₂, and in an earlier test by 38 in VN."}, "notes": ["The spectrum is that of independent particles, without local fields or spin–orbit coupling. The free electrons' damping isn't calculated, but taken as 0.1 eV. The transitions between bands are smeared by 0.1 eV, and their lifetimes, which would smooth peaks and dips, are left out.", "A reflectance is a flat surface's at normal incidence, and the colour is that of its mirror reflection in daylight. They and ε are means over polarisations. The film is free-standing and has that mean ε, and the sunlight is AM1.5G. The sphere is far smaller than the wavelength, and a value for a range is a mean over photon energy. The dip is the lowest clear local minimum from 390 to 750 nm, and its place is only rough.", "These are the figures of the magnetic order that is given, and can change much with that order. The plasma energy and colour can be far off if the moments are false.", "The lowest plasmon is taken as the first energy at which ε₁ rises through zero with an ε₂ under 2, or under 5 if that zero is sharp. The strongest peak of energy loss can lie far higher. Over 8 eV ε₁ often grazes zero, so the plasmon can be many eV wide, and another zero could have counted. Its energy hasn't been tested against measurement.", "The remaining notes are on the crystal's structure and ground state.", "r²SCAN can give a metal moments that are too large, or that the real one lacks, and can choose the wrong order."], "caution": "The crystal's structure or ground state is in some doubt; see the notes after the results.", "structure": {"cell": {"a": 3.168, "c": 6.388}, "sites": [["Sc", "2g", 0, 0, 0.2435], ["Co", "1c", 0.5, 0.5, 0], ["Rh", "1d", 0.5, 0.5, 0.5]], "relaxed_in": "r²SCAN", "starting_structure": "a calculated one from the Alexandria database"}, "values": {"unscreened_plasma_energy_of_free_electrons_eV": 4.2, "least_unscreened_plasma_energy_over_polarisations_eV": 4.0, "polarisation_of_plasmon_and_onset": "along c", "lowest_plasmon_eV": 12.59, "interband_onset_eV": null, "reflectance_percent": {"450 nm": 44, "550 nm": 41, "633 nm": 42, "650 nm": 43}, "permittivity_at_633_nm": {"ε1": 2.2, "ε2": 12}, "dip_in_reflectance": {"wavelength_nm": 540, "reflectance_percent": 40}, "interband_ε2": {"0.5 eV": 54, "0.75 eV": 45, "1 eV": 35, "1.25 eV": 20, "1.5 eV": 15, "2 eV": 12, "3 eV": 14, "5 eV": 13}, "colour_CIELAB": {"L*": 71, "a*": 2, "b*": -3, "C*": 3}, "sunlight_absorbed_by_an_opaque_piece_percent": 46, "daylight_through_a_10_nm_film_percent": 34, "width_of_hyperbolic_range_eV": 0.0, "absorption_of_a_small_sphere_in_water_um2_per_um3": {"400 to 700 nm": 15, "700 to 1350 nm": 7.4}, "mean_interband_ε2_from_800_to_2500_nm": 33}, "ground_state": {"method": "r²SCAN", "program": "dft", "energy_above_hull_meV_per_atom": 0, "magnetic_order": "ferromagnetic"}, "notes_on_the_results": {"notes": ["The free electrons' plasma energy is 4.20 eV (4.0 across c and 4.6 along c). The plasmon is given for light polarised along c, where the crystal conducts best. That polarisation's ε₁ first rises through zero at 1.38 eV, but with an ε₂ of 20 that is too damped to count as a plasmon. The lowest zero that is sharp, or has little loss, is the plasmon at 12.59 eV.", "Up to 8 eV, the mean ε₂ of the transitions between bands has a local peak of 16 at 4.6 eV. For light polarised along c, the ε₂ of the transitions between bands is already over 1 at 0.3 eV, the lowest energy that is looked at, so no onset is given. A clear window, in which it stays under 1 just above the plasmon, is looked for only where the plasmon lies under 5 eV.", "At 633 nm, depending on the polarisation, it reflects 39% across c and 48% along c, a contrast of 8 points by the unrounded values.", "The absorption of a small sphere of it in water has no strong, clear peak between 0.5 and 5 eV, but rises to 40 μm² per μm³ by 5 eV. The sphere's plasmon needs ε₁ near −3.5 and a small ε₂.", "From 1.38 eV to 1.69 eV, ε₁ is negative for one polarisation and positive for another, and that is the widest of several such stretches. But to count as hyperbolic it has to be larger in size than ε₂ in both, and no such range is 0.05 eV wide. Within that stretch it comes nearest at 1.56 eV, where ε is −5.5 + 12i across c and 2.5 + 21i along c.", "The remaining notes are on the crystal's structure and ground state.", "Learned potentials relaxed some other structures of this formula and put them higher, and DFT didn't calculate them, so one may still be lower."]}, "run_times": {"this_property": ["r²SCAN single point with independent-particle optics (4 atoms, 3,600 k-points, 1,800-point k-mesh for the optics, 69 bands, k·p interpolation between the k-points, spin-polarised): 1.9 min on 4 vCPUs (AMD EPYC)."]}}